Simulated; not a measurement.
{"formula": "VIr4Ga3", "space_group": "I4/mmm", "property": "optical response and colour of a metal", "method": {"name": "r²SCAN", "program": "dft", "known_error": "In our tests on 21 metals, its reflectance near 633 nm missed the measured one by 4 percentage points in the median, but by 19 to 28 in copper, TiN and AuAl₂, and in an earlier test by 38 in VN."}, "notes": ["The spectrum is that of independent particles, without local fields or spin–orbit coupling. The free electrons' damping isn't calculated, but taken as 0.1 eV. The transitions between bands are smeared by 0.1 eV, and their lifetimes, which would smooth peaks and dips, are left out.", "A reflectance is a flat surface's at normal incidence, and the colour is that of its mirror reflection in daylight. They and ε are means over polarisations. The film is free-standing and has that mean ε, and the sunlight is AM1.5G. The sphere is far smaller than the wavelength, and a value for a range is a mean over photon energy.", "These are the figures of the magnetic order that is given, and can change much with that order. The plasma energy and colour can be far off if the moments are false.", "The lowest plasmon is taken as the first energy at which ε₁ rises through zero with an ε₂ under 2, or under 5 if that zero is sharp. The strongest peak of energy loss can lie far higher. Over 8 eV ε₁ often grazes zero, so the plasmon can be many eV wide, and another zero could have counted. Its energy hasn't been tested against measurement."], "caution": "The crystal's structure or ground state is in some doubt; see the notes after the results.", "structure": {"cell": {"a": 4.024, "c": 13.728}, "sites": [["V", "2a", 0, 0, 0], ["Ir", "8g", 0, 0.5, 0.1228], ["Ga", "2b", 0, 0, 0.5], ["Ga", "4e", 0, 0, 0.2522]], "relaxed_in": "r²SCAN", "starting_structure": "a calculated one from the Alexandria database"}, "values": {"unscreened_plasma_energy_of_free_electrons_eV": 2.86, "least_unscreened_plasma_energy_over_polarisations_eV": 2.59, "polarisation_of_plasmon_and_onset": "across c", "lowest_plasmon_eV": 22.34, "interband_onset_eV": null, "reflectance_percent": {"450 nm": 57, "550 nm": 62, "633 nm": 60, "650 nm": 59}, "permittivity_at_633_nm": {"ε1": 8.0, "ε2": 33}, "interband_ε2": {"0.5 eV": 66, "0.75 eV": 51, "1 eV": 33, "1.25 eV": 30, "1.5 eV": 37, "2 eV": 33, "3 eV": 20, "5 eV": 8.7}, "colour_CIELAB": {"L*": 82, "a*": -1, "b*": 3, "C*": 4}, "sunlight_absorbed_by_an_opaque_piece_percent": 41, "daylight_through_a_10_nm_film_percent": 14, "width_of_hyperbolic_range_eV": 0.0, "absorption_of_a_small_sphere_in_water_um2_per_um3": {"400 to 700 nm": 9.7, "700 to 1350 nm": 3.3}, "mean_interband_ε2_from_800_to_2500_nm": 41}, "ground_state": {"method": "r²SCAN", "program": "dft", "energy_above_hull_meV_per_atom": 52, "magnetic_order": "ferromagnetic", "kind_of_order_is_decided_in_this_method": false}, "notes_on_the_results": {"notes": ["The free electrons' plasma energy is 2.86 eV (3.0 across c and 2.6 along c). The plasmon is given for light polarised across c, where the crystal conducts best. That polarisation's ε₁ first rises through zero at 0.62 eV, but with an ε₂ of 45 that is too damped to count as a plasmon. The lowest zero that is sharp, or has little loss, is the plasmon at 22.34 eV.", "For light polarised across c, the ε₂ of the transitions between bands is already over 1 at 0.3 eV, the lowest energy that is looked at, so no onset is given. A clear window, in which it stays under 1 just above the plasmon, is looked for only where the plasmon lies under 5 eV.", "At 633 nm, by axis, ε is 18 + 28i across c and −12 + 42i along c. Depending on the polarisation, it reflects 55% across c and 70% along c, a contrast of 15 points.", "The absorption of a small sphere of it in water has no strong, clear peak between 0.5 and 5 eV, but rises to 58 μm² per μm³ by 5 eV. The sphere's plasmon needs ε₁ near −3.5 and a small ε₂.", "From 1.66 eV to 2.91 eV, ε₁ is negative for one polarisation and positive for another, and that is the widest of several such stretches. But to count as hyperbolic it has to be larger in size than ε₂ in both, and no such range is 0.05 eV wide. Within that stretch it comes nearest at 2.10 eV, where ε is 13 + 33i across c and −14 + 37i along c.", "The remaining notes are on the crystal's structure and ground state.", "The magnetic order is undecided, since the lowest states are too close to rank with confidence. DFT often gives a metal weak moments that the real one lacks, so this one's may not be real.", "Spin–orbit coupling takes the ground state's largest spin moment from 0.35 to 0.24 μB."]}, "run_times": {"this_property": ["r²SCAN single point with independent-particle optics (8 atoms, 784 k-points, 392-point k-mesh for the optics, 122 bands, k·p interpolation between the k-points, spin-polarised): 3.1 min on 4 vCPUs (AMD EPYC)."]}}